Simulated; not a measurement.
{"formula": "BaSr5In6", "space_group": "Cmmm", "property": "optical response and colour of a metal", "method": {"name": "r²SCAN", "program": "dft", "known_error": "In our tests on 21 metals, its reflectance near 633 nm missed the measured one by 4 percentage points in the median, but by 19 to 28 in copper, TiN and AuAl₂, and in an earlier test by 38 in VN."}, "notes": ["The spectrum is that of independent particles, without local fields or spin–orbit coupling. The free electrons' damping isn't calculated, but taken as 0.1 eV. The transitions between bands are smeared by 0.1 eV, and their lifetimes, which would smooth peaks and dips, are left out.", "A reflectance is a flat surface's at normal incidence, and the colour is that of its mirror reflection in daylight. They and ε are means over polarisations. The film is free-standing and has that mean ε, and the sunlight is AM1.5G. The sphere is far smaller than the wavelength, and a value for a range is a mean over photon energy. The dip is the lowest clear local minimum from 390 to 750 nm, and its place is only rough.", "The lowest plasmon is taken as the first energy at which ε₁ rises through zero with an ε₂ under 2, or under 5 if that zero is sharp. The strongest peak of energy loss can lie far higher. Over 8 eV ε₁ often grazes zero, so the plasmon can be many eV wide, and another zero could have counted. Its energy hasn't been tested against measurement."], "values": {"unscreened_plasma_energy_of_free_electrons_eV": 4.63, "least_unscreened_plasma_energy_over_polarisations_eV": 3.76, "polarisation_of_plasmon_and_onset": "along b", "lowest_plasmon_eV": 9.87, "interband_onset_eV": null, "reflectance_percent": {"450 nm": 63, "550 nm": 58, "633 nm": 58, "650 nm": 60}, "permittivity_at_633_nm": {"ε1": -6.1, "ε2": 11}, "dip_in_reflectance": {"wavelength_nm": 600, "reflectance_percent": 54}, "interband_ε2": {"0.5 eV": 52, "0.75 eV": 22, "1 eV": 16, "1.25 eV": 20, "1.5 eV": 17, "2 eV": 11, "3 eV": 5.1, "5 eV": 4.3}, "plasmonic_quality_−ε1/ε2_at_633_nm": 0.56, "colour_CIELAB": {"L*": 81, "a*": 0, "b*": -4, "C*": 4}, "sunlight_absorbed_by_an_opaque_piece_percent": 35, "daylight_through_a_10_nm_film_percent": 33, "width_of_hyperbolic_range_eV": 0.0, "absorption_of_a_small_sphere_in_water_um2_per_um3": {"400 to 700 nm": 28, "700 to 1350 nm": 6.9}, "mean_interband_ε2_from_800_to_2500_nm": 22}, "structure": {"cell": {"a": 5.797, "b": 17.417, "c": 8.145}, "sites": [["Ba", "2a", 0, 0, 0], ["Sr", "2d", 0, 0, 0.5], ["Sr", "4i", 0, 0.3329, 0], ["Sr", "4j", 0, 0.3356, 0.5], ["In", "4l", 0, 0.5, 0.2655], ["In", "8n", 0, 0.1703, 0.2628]], "relaxed_in": "r²SCAN", "starting_structure": "a calculated one from the Alexandria database"}, "ground_state": {"method": "r²SCAN", "program": "dft", "energy_above_hull_meV_per_atom": 31, "magnetic_order": "none"}, "notes_on_the_results": {"notes": ["The free electrons' plasma energy is 4.63 eV (4.9 along a, 5.1 along b and 3.8 along c). The plasmon is given for light polarised along b, where the crystal conducts best. With the transitions between bands, the lowest plasmon lies at 9.87 eV, where that polarisation's ε₁ rises through zero and ε₂, with the free electrons' part, is 0.34.", "Up to 8 eV, the mean ε₂ of the transitions between bands has local peaks of 4.6 at 4.9 eV and 2.2 at 7.4 eV. For light polarised along b, the ε₂ of the transitions between bands is already over 1 at 0.3 eV, the lowest energy that is looked at, so no onset is given. A clear window, in which it stays under 1 just above the plasmon, is looked for only where the plasmon lies under 5 eV.", "At 633 nm, depending on the polarisation, it reflects 60% along a, 59% along b and 55% along c, a contrast of 4 points by the unrounded values.", "Between 0.5 and 5 eV, a small sphere of it in water absorbs with its most prominent peak at 3.58 eV, where its cross-section for each volume is 97 μm² per μm³ and ε is −2.5 + 3.5i for the polarisation that absorbs most. The sphere's plasmon needs ε₁ near −3.5 and a small ε₂."]}, "run_times": {"this_property": ["r²SCAN single point with independent-particle optics (12 atoms, 144 k-points, 210 bands, k·p interpolation between the k-points): 3.3 min on 4 vCPUs (AMD EPYC)."]}}